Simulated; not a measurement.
{"formula": "La2PdAu3In4", "space_group": "P-4m2", "property": "Bader charges", "method": {"name": "r²SCAN, with Bader's analysis of the density", "program": "our DFT code", "known_error": "In our tests on over 100 crystals, our DFT code's and VASP's mean charges of an element differed by 0.01 e in the median, and by about 0.3 e at most, in perchlorates, where our DFT code's match a calculation with all the electrons."}, "notes": ["Sites are numbered by element in the order of the structure's list, and are given only where an element's atoms differ by 0.05 e or more.", "A Bader charge is not an oxidation state: in a salt it's usually smaller, and in an alloy it also counts how the atoms share the space.", "Our own script averages the atoms' charges, and gives any maximum of the density on a bond between two like atoms of a non-metal or metalloid to those atoms.", "Electrons between the atoms, as in an electride, count as an atom's unless the density has a maximum there.", "The values leave out spin–orbit coupling."], "structure": {"cell": {"a": 4.603, "c": 11.262}, "sites": [["La", "2g", 0, 0.5, 0.2422], ["Pd", "1a", 0, 0, 0], ["Au", "1b", 0.5, 0.5, 0], ["Au", "2g", 0, 0.5, 0.6393], ["In", "1c", 0.5, 0.5, 0.5], ["In", "1d", 0, 0, 0.5], ["In", "2g", 0, 0.5, 0.876]], "relaxed_in": "r²SCAN", "starting_structure": "a calculated one from the Alexandria database"}, "values": {"mean_charges_e": {"La": 1.64, "Pd": -0.78, "Au": -1.24, "In": 0.3}, "charges_of_unlike_sites_e": {"Au1": -1.02, "Au2": -1.34}, "mean_basin_volumes_Å3": {"La": 24.4, "Pd": 22.9, "Au": 27.7, "In": 21.0}}, "ground_state": {"method": "r²SCAN", "program": "our DFT code", "energy_above_hull_meV_per_atom": 35, "magnetic_order": "none"}, "run_times": {"this_property": ["Our DFT code, r²SCAN single point with Bader charges (10 atoms, 384 k-points): 33 s on 4 vCPUs (AMD EPYC)."]}}